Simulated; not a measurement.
{"formula": "V7S8", "space_group": "P-1", "property": "electric field gradients and quadrupole couplings", "method": {"name": "r²SCAN", "program": "dft", "known_error": "In our tests on 74 crystals, none a known magnet or with a U, 83 quadrupole couplings lay typically 10% from the measured ones, but small ones can be far off, and in four salts with nearly degenerate d orbitals Fe's Mössbauer splittings were mostly 1.6 to 3 times too large."}, "notes": ["The gradients are for atoms at rest. Vzz is the tensor's principal value of largest size. A coupling is the size of eQVzz/h, for the isotope's tabulated quadrupole moment Q (Stone, IAEA, INDC(NDS)-0833, 2021). A site's number counts its element's sites in the structure's order.", "The remaining notes are on the crystal's structure and ground state.", "A non-collinear magnetic order, of which none was calculated, may be lower.", "r²SCAN can give a metal moments that are too large, or that the real one lacks, and can choose the wrong order.", "r²SCAN's large moments on V made several metals' volumes over 5% too large in our tests."], "caution": "Some of these results are doubtful; see the notes after them.", "values": {"sites": {"V1": {"Vzz_1e21_V_per_m2": 1.12, "asymmetry": 0.99, "isotope": "51V", "quadrupole_coupling_size_MHz": 1.41, "highest_NQR_line_MHz": 0.27}, "V2": {"Vzz_1e21_V_per_m2": -1.68, "asymmetry": 0.97, "isotope": "51V", "quadrupole_coupling_size_MHz": 2.12, "highest_NQR_line_MHz": 0.407}, "V3": {"Vzz_1e21_V_per_m2": -1.26, "asymmetry": 1.0, "isotope": "51V", "quadrupole_coupling_size_MHz": 1.58, "highest_NQR_line_MHz": 0.303}, "V4": {"Vzz_1e21_V_per_m2": -2.46, "asymmetry": 0.68, "isotope": "51V", "quadrupole_coupling_size_MHz": 3.09, "highest_NQR_line_MHz": 0.629}, "V5": {"Vzz_1e21_V_per_m2": 2.96, "asymmetry": 0.27, "isotope": "51V", "quadrupole_coupling_size_MHz": 3.72, "highest_NQR_line_MHz": 0.792}, "S1": {"Vzz_1e21_V_per_m2": 0.69, "asymmetry": 0.72, "isotope": "33S", "quadrupole_coupling_size_MHz": 1.16, "highest_NQR_line_MHz": 0.626}, "S2": {"Vzz_1e21_V_per_m2": -2.55, "asymmetry": 0.53, "isotope": "33S", "quadrupole_coupling_size_MHz": 4.28, "highest_NQR_line_MHz": 2.24}, "S3": {"Vzz_1e21_V_per_m2": -3.1, "asymmetry": 0.36, "isotope": "33S", "quadrupole_coupling_size_MHz": 5.2, "highest_NQR_line_MHz": 2.65}, "S4": {"Vzz_1e21_V_per_m2": -3.16, "asymmetry": 0.26, "isotope": "33S", "quadrupole_coupling_size_MHz": 5.31, "highest_NQR_line_MHz": 2.69}}}, "structure": {"cell": {"a": 6.925, "b": 7.015, "c": 6.731, "alpha": 58.68, "beta": 75.11, "gamma": 60.7}, "sites": [["V", "1a", 0, 0, 0], ["V", "1c", 0, 0.5, 0], ["V", "1d", 0.5, 0, 0], ["V", "2i", -0.0053, 0.7317, 0.498], ["V", "2i", 0.4914, 0.259, 0.4848], ["S", "2i", 0.1669, 0.0392, 0.2588], ["S", "2i", 0.1694, 0.549, 0.2385], ["S", "2i", 0.334, 0.9603, 0.7484], ["S", "2i", 0.3326, 0.4561, 0.7438]], "relaxed_in": "r²SCAN", "starting_structure": "a calculated one from the Alexandria database"}, "ground_state": {"method": "r²SCAN", "program": "dft", "energy_above_hull_meV_per_atom": 8, "magnetic_order": "ferrimagnetic", "kind_of_order_is_decided_in_this_method": false}, "notes_on_the_results": {"notes": ["By Löwdin's projections, V2's d orbitals hold 3.80 electrons, and dxy + dx²−y² − (dxz + dyz)/2 − dz² is −0.04, with z along the axis of Vzz; V4's d orbitals hold 3.78 electrons, and dxy + dx²−y² − (dxz + dyz)/2 − dz² is −0.15, with z along the axis of Vzz; V5's d orbitals hold 3.74 electrons, and dxy + dx²−y² − (dxz + dyz)/2 − dz² is +0.23, with z along the axis of Vzz. These counts move charge from anions to cations, so they compare only between sites with like neighbours, and to about 0.03 electron. A positive imbalance makes Vzz more positive, but uneven p orbitals, which aren't counted, often outweigh it.", "At S1, S2, S3 and S4, a coarser mesh of k-points may change the gradient by up to a quarter, or by 0.04 × 10²¹ V/m² where it is small.", "The gradients are those of the magnetic state, whose order, uneven filling of the orbitals or slight distortion can give a site a gradient or an asymmetry that the structure's symmetry forbids. Where it makes a site's atoms differ, the largest is given. Vzz runs from −2.46 to −2.26 at V4, from +0.98 to +2.96 at V5, from +0.32 to +0.69 at S1, from −2.55 to −1.89 at S2, from −3.10 to −2.05 at S3 and from −3.16 to −2.59 at S4. An NQR line leaves out the hyperfine field of that order, which would split it.", "Where the asymmetry is near 1, Vzz's sign and axis say little.", "The remaining notes are on the crystal's structure and ground state.", "The magnetic order is undecided, since the lowest states are too close to rank with confidence.", "In its magnetic order, a distortion shifts atoms by up to 0.04 Å, which is averaged out in the structure that is given.", "The ground state's bands, in r²SCAN, touch or overlap only slightly, and that functional can close a real gap."]}, "run_times": {"this_property": ["r²SCAN single point with electric field gradients, 2 runs (15 atoms, spin-polarised): 1.9 min (392 k-points) and 3.8 min (810 k-points) on 16 vCPUs (AMD EPYC).", "r²SCAN single point (15 atoms, 360 k-points, spin-polarised): 1.9 min on 16 vCPUs (AMD EPYC).", "Together these used 2.0 vCPU-hours."]}}